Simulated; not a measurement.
{"formula": "RbTl4I5", "space_group": "Immm", "property": "band gap", "method": {"name": "HSE06, without phonons or spin–orbit coupling, but for the values that name the coupling", "program": "dft", "known_error": "In our tests on ten halides of Tl or Pb, HSE06 without spin–orbit coupling missed the measured gap by 0.3 eV on average, either way."}, "notes": ["HSE06's band edges were sought on its k-mesh, at points where the ground state's bands lie at or near their edges, and where its own levels pointed to a narrower gap. So a place that symmetry doesn't fix is usually taken from those bands, and is only rough.", "The change that spin–orbit coupling makes to the gap is from HSE06 made self-consistent with it.", "In our tests on five halides of Tl or Pb, HSE06's gap with the coupling was 0.4 to 1.0 eV narrower than the measured one.", "Coordinates of k are in the reciprocal axes of the conventional cell."], "structure": {"cell": {"a": 4.963, "b": 7.017, "c": 24.852}, "sites": [["Rb", "2a", 0, 0, 0], ["Tl", "4i", 0, 0, 0.2032], ["Tl", "4i", 0, 0, 0.3996], ["I", "2d", 0.5, 0, 0.5], ["I", "4j", 0.5, 0, 0.1053], ["I", "4j", 0.5, 0, 0.3019]], "relaxed_in": "r²SCAN+rVV10", "starting_structure": "a calculated one from the Alexandria database"}, "values": {"band_gap_eV": 3.01, "gap_type": "indirect, but nearly direct", "valence_top_at": "near k = (0, 0.47, 0.15)", "conduction_bottom_at": "zone-boundary point k = (0, 0.5, 0.5)", "least_direct_gap_eV": 3.02, "least_direct_gap_at": "near k = (0, 0.5, 0)", "band_gap_with_spin_orbit_eV": 2.58, "gap_type_with_spin_orbit": "direct, or nearly so", "least_direct_gap_with_spin_orbit_eV": 2.58}, "ground_state": {"method": "r²SCAN+rVV10", "program": "dft", "energy_above_hull_meV_per_atom": 20, "band_gap_eV": 2.66, "band_gap_with_spin_orbit_eV": 2.24, "magnetic_order": "none"}, "notes_on_the_results": {"notes": ["At their nearest, the two edges' k-points lie 0.09 Å⁻¹ apart."]}, "run_times": {"this_property": ["HSE06 single point with band energies, 2 runs (10 atoms): 15 s (15 k-points, bands at 4 k-points) and 20 s (25 k-points, bands at 7 k-points) on 16 vCPUs (AMD EPYC).", "HSE06+SOC single point with band energies (10 atoms, 15 k-points, bands at 4 k-points): 2.8 min on 32 vCPUs (Intel Xeon).", "Together these used 98 vCPU-minutes."]}}